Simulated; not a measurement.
{"formula": "BaCa3Zn2", "space_group": "C2/m", "property": "relaxed structure and formation energy", "method": {"name": "r²SCAN", "program": "dft", "known_error": "On alloys and other crystals with few anions or none in our tests, it missed measured formation enthalpies by 0.05 eV per atom and volumes by 1.5% on average. Its competing phases and elements may have used any of our builds. Put on one zero, their energies agreed within 0.13 meV per atom in nine of ten, but about one magnetic run in fifty ended in another state."}, "notes": ["A learned potential took the relaxation's first steps, and DFT finished it. No distortion of lower symmetry was looked for, except any that an order of spins or orbitals brings, so the crystal may be unstable against one.", "The hull is built from a list of measured and predicted phases of these elements, in the same method. Most of those were relaxed by a learned potential and then loosely by DFT, which in a few left the potential's cell as it was.", "The states at the Fermi level are averaged over about 0.1 eV.", "A label such as Ca1 counts that element's sites, in the structure's order.", "The formation energy is relative to bcc Ba, fcc Ca and hcp Zn.", "r²SCAN can give a metal moments that are too large, or that the real one lacks, and can choose the wrong order."], "caution": "Some of these results are doubtful; see the notes after them.", "values": {"formation_energy_eV_per_atom": -0.134, "energy_above_hull_meV_per_atom": 35, "cohesive_energy_eV_per_atom": 2.01, "band_gap_eV": 0.0, "states_at_fermi_level_per_eV_per_atom": 0.86, "unenhanced_sommerfeld_coefficient_mJ_per_K2_per_mol_of_atoms": 2.03, "density_g_per_cm3": 2.99, "volume_Å3_per_atom": 35.89, "magnetic_order": "ferromagnetic", "kind_of_order_is_decided_in_this_method": false, "net_moment_μB_per_formula_unit": 0.24, "dimensions_of_bonding": 3, "is_polar": false, "nearest_neighbours_Å": {"Zn–Zn": 2.56, "Ca–Zn": 3.04, "Ba–Zn": 3.39}, "neighbours": {"Ba": "4 Zn (2 at 3.39, 1 at 3.44 and 1 at 3.53 Å) and 9 Ca at 4.07 to 4.29 Å", "Ca1": "4 Zn (1 at 3.19, 2 at 3.31 and 1 at 3.70 Å), 4 Ca (2 at 3.82 and 2 at 3.98 Å) and 2 Ba at 4.08 Å", "Ca2": "3 Zn (2 at 3.15 and 1 at 3.20 Å), 6 Ca at 3.96 to 4.18 Å and 3 Ba (2 at 4.26 and 1 at 4.29 Å)", "Ca3": "3 Zn (1 at 3.04 and 2 at 3.19 Å), 3 Ca (2 at 3.82 and 1 at 4.04 Å) and 4 Ba (2 at 4.07 and 2 at 4.19 Å)", "Zn1": "2 Zn at 2.63 Å (114° apart), 4 Ca (2 at 3.15, 1 at 3.20 and 1 at 3.70 Å) and 3 Ba (2 at 3.39 and 1 at 3.44 Å)", "Zn2": "2 Zn at 2.56 Å (119° apart), 6 Ca (1 at 3.04, 3 at 3.19 and 2 at 3.31 Å) and 1 Ba at 3.53 Å"}, "lowest_mixture_of_other_formulas": [{"formula": "Ca5Zn3", "space_group": "I4/mcm", "share_of_atoms": 0.667, "formation_energy_eV_per_atom": -0.191, "structure_is_from": "the Materials Project"}, {"formula": "CaZn", "space_group": "Pnma", "share_of_atoms": 0.167, "formation_energy_eV_per_atom": -0.252, "structure_is_by_analogy": true}, {"formula": "Ba", "share_of_atoms": 0.167}], "energy_above_that_mixture_meV_per_atom": 35}, "structure": {"cell": {"a": 18.066, "b": 4.412, "c": 12.884, "beta": 122.98}, "sites": [["Ba", "4i", 0.1513, 0, 0.2271], ["Ca", "4i", 0.1481, 0, 0.7431], ["Ca", "4i", 0.4145, 0, 0.5508], ["Ca", "4i", 0.4173, 0, 0.0778], ["Zn", "4i", 0.2325, 0, 0.5381], ["Zn", "4i", 0.2345, 0, 0.0349]], "relaxed_in": "r²SCAN", "before_relaxation": {"source": "a calculated one from the Alexandria database", "space_group": "C2/m", "cell": {"a": 18.068, "b": 4.45, "c": 12.772, "beta": 123.18}, "sites": [["Ba", "4i", 0.1488, 0, 0.226], ["Ca", "4i", 0.1481, 0, 0.7401], ["Ca", "4i", 0.4154, 0, 0.5521], ["Ca", "4i", 0.4167, 0, 0.0776], ["Zn", "4i", 0.2301, 0, 0.5402], ["Zn", "4i", 0.2333, 0, 0.038]]}}, "notes_on_the_results": {"notes": ["Another structure of this formula, one from OQMD in space group P4mm, lies 13 meV per atom below the crystal. That structure has a formation energy of −0.147 eV per atom and 32.9 Å³ per atom, and is listed with 6 atoms in its primitive cell. On its own mesh of k-points, that structure's gap is zero in r²SCAN.", "The magnetic order is undecided, since no order with opposed spins was tried."]}, "run_times": {"relaxation_and_ground_state": ["The learned potential PET-MAD, first guess at the structure, which DFT may not use (12 atoms): 10 s on 4 vCPUs (AMD EPYC).", "r²SCAN single point, 2 runs (12 atoms): 31 s (96 k-points, light settings) and 37 s (24 k-points, spin-polarised) on 4 vCPUs.", "r²SCAN single point, 2 runs (12 atoms, 96 k-points, spin-polarised, light settings): 55 to 61 s each on 16 vCPUs (Intel Xeon).", "r²SCAN relaxation, 5 runs (12 atoms): from 29 s (240 k-points, 3 steps) to 3.0 min (96 k-points, spin-polarised, 8 steps) on 16 vCPUs (Intel Xeon), summing to 8.9 min.", "r²SCAN single point with band energies (12 atoms, 240 k-points, bands at 157 k-points, spin-polarised): 4.0 min on 16 vCPUs (Intel Xeon).", "Together these used 4.1 vCPU-hours."]}}